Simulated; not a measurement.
{"formula": "PtI3", "space_group": "C2/c", "property": "Bader charges", "method": {"name": "r²SCAN+rVV10, with Bader's analysis of the density", "program": "our DFT code", "known_error": "In our tests on over 100 crystals, our DFT code's and VASP's mean charges of an element differed by 0.01 e in the median, and by about 0.3 e at most, in perchlorates, where our DFT code's match a calculation with all the electrons."}, "notes": ["Sites are numbered by element in the order of the structure's list, and are given only where an element's atoms differ by 0.05 e or more.", "A Bader charge is not an oxidation state: in a salt it's usually smaller, and in an alloy it also counts how the atoms share the space.", "Our own script averages the atoms' charges, and gives any maximum of the density on a bond between two like atoms of a non-metal or metalloid to those atoms.", "The values leave out spin–orbit coupling."], "caution": "The crystal's structure or ground state is in some doubt; see the notes after the results.", "values": {"mean_charges_e": {"Pt": 0.03, "I": -0.01}, "charges_of_unlike_sites_e": {"Pt1": 0.0, "Pt2": 0.07, "I1": 0.02, "I2": -0.13, "I3": 0.08}, "mean_basin_volumes_Å3": {"Pt": 19.8, "I": 37.6}}, "structure": {"cell": {"a": 6.737, "b": 12.034, "c": 13.333, "beta": 100.94}, "sites": [["Pt", "4c", 0.25, 0.25, 0], ["Pt", "4e", 0, 0.595, 0.25], ["I", "8f", 0.1075, 0.246, 0.6208], ["I", "8f", 0.1314, 0.4348, 0.1382], ["I", "8f", 0.1443, 0.0992, 0.1229]], "relaxed_in": "r²SCAN+rVV10", "starting_structure": "a calculated one from the Materials Project"}, "ground_state": {"method": "r²SCAN+rVV10", "program": "our DFT code", "energy_above_hull_meV_per_atom": 0, "magnetic_order": "none"}, "notes_on_the_results": {"notes": ["The remaining notes are on the crystal's structure and ground state.", "The ground state's band edges weren't searched for again with spin–orbit coupling, so its gap with that may be too wide.", "In r²SCAN+rVV10, a gap as narrow as this crystal's is often half the real one, or less."]}, "run_times": {"this_property": ["Our DFT code, r²SCAN+rVV10 single point with Bader charges (16 atoms, 80 k-points): 18 s on 16 vCPUs (AMD EPYC)."]}}